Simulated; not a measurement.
{"material": "amorphous As₂₁Sb₉S₅₆Se₁₄", "family": "chalcogenide glasses", "design": {"Ge": 0, "As": 21, "Sb": 9, "Si": 0, "Ga": 0, "chalcogens": {"S": 80, "Se": 20}}, "nominal_atomic_percent": {"As": 21, "Sb": 9, "S": 56.0, "Se": 14.0}, "method": "One small cell of this glass, which a learned potential quenched from the melt. r²SCAN-D3 in the DFT code relaxed the atoms without spin, in a cell whose volume the potential had set, and HSE06 was run on the result. A gap lies between a cell's highest filled and lowest empty levels at Γ. The gap without tail states leaves about four orbitals per hundred atoms out of each band. The formation energy is from the elements' crystals, with no correction. The quench is many orders of magnitude faster than any real melt's, and the glass has no hydrogen or pores, so a deposited film may be denser or lighter. This composition may crystallise or unmix when it is really melted. In tests r²SCAN-D3 lowered the potential's resting cells by 20 to 75 meV/atom, so the potential's structures are approximate. No glass with Sb and without Ge was compared with measurements. In such selenides this potential has given Sb four Se at 2.72 Å, where measured Ge–Ga–Sb–Se glasses have three at 2.58 Å, so this network may be its artefact.", "check_against_measurements": "None of these values has been checked against measurements.", "atoms_in_the_cell": {"As": 17, "S": 45, "Sb": 7, "Se": 11}, "shows_crystalline_order": false, "formation_energy_ev_per_atom": -0.03, "relaxation": {"converged": true, "steps": 16, "energy_change_ev": -2.78, "largest_force_left_ev_per_angstrom": 0.049}, "structure_from_the_learned_potential": {"cubic_cell_side_angstrom": 13.052, "positions_angstrom": {"As": [[6.003, 9.905, 5.163], [5.352, 7.042, 3.636], [9.376, 7.78, 4.97], [0.814, 9.59, 9.313], [11.015, 7.349, 6.937], [7.494, 3.41, 9.297], [7.087, 0.671, 10.426], [10.179, 11.65, 4.983], [10.461, 9.252, 9.993], [2.552, 5.198, 2.839], [3.068, 4.71, 11.112], [0.67, 12.02, 1.883], [2.701, 3.139, 7.379], [10.23, 2.79, 0.248], [7.971, 7.107, 9.036], [5.284, 0.831, 0.494], [3.089, 11.208, 7.632]], "S": [[6.669, 6.777, 7.26], [12.206, 12.526, 3.791], [4.38, 4.388, 6.61], [6.48, 11.936, 0.89], [3.989, 3.81, 13.026], [9.351, 0.403, 5.956], [9.323, 0.599, 9.63], [5.939, 3.762, 3.104], [1.438, 4.712, 8.522], [9.064, 5.729, 12.223], [12.394, 5.966, 5.846], [9.504, 10.938, 11.254], [1.944, 12.79, 6.047], [1.813, 9.37, 7.276], [4.77, 8.967, 9.778], [0.508, 5.986, 2.4], [7.191, 3.852, 1.478], [7.309, 2.677, 11.45], [5.09, 5.218, 10.267], [6.217, 1.66, 8.588], [0.438, 6.819, 11.273], [12.089, 10.705, 0.998], [5.033, 11.793, 4.576], [5.298, 10.187, 8.304], [9.167, 0.495, 2.11], [13.045, 3.511, 9.334], [10.628, 4.528, 11.825], [0.065, 9.844, 12.464], [10.809, 7.98, 3.236], [8.767, 9.178, 8.481], [9.56, 2.464, 8.853], [1.759, 10.459, 2.994], [1.495, 3.221, 5.483], [12.213, 1.502, 3.805], [2.328, 3.641, 1.14], [3.46, 0.267, 1.723], [10.683, 4.028, 2.087], [4.496, 0.288, 11.532], [12.342, 1.917, 0.328], [2.408, 6.782, 11.925], [7.244, 8.76, 12.259], [11.84, 10.556, 8.758], [12.457, 7.846, 12.68], [8.895, 9.749, 12.831], [3.677, 9.853, 13.019]], "Sb": [[9.064, 2.024, 4.062], [0.074, 7.629, 4.163], [12.378, 2.331, 6.201], [4.39, 6.361, 8.176], [4.124, 10.985, 2.223], [8.871, 5.691, 1.935], [5.554, 10.772, 11.835]], "Se": [[12.424, 0.832, 11.474], [4.062, 8.398, 5.161], [9.803, 5.701, 8.188], [8.75, 11.586, 3.049], [1.165, 1.919, 10.422], [0.139, 0.027, 7.17], [2.093, 11.573, 9.78], [6.409, 1.927, 4.21], [6.706, 8.965, 2.996], [3.877, 6.922, 1.755], [8.59, 5.568, 4.63]]}}, "structure_relaxed_by_dft": {"cubic_cell_side_angstrom": 13.052, "positions_angstrom": {"As": [[6.108, 9.892, 5.135], [5.157, 7.023, 3.529], [9.705, 7.843, 4.886], [0.263, 9.456, 9.419], [11.124, 7.618, 6.983], [7.591, 3.502, 9.24], [7.164, 0.572, 9.99], [10.328, 11.477, 5.02], [10.131, 9.424, 10.169], [2.662, 5.002, 2.795], [3.244, 5.008, 11.005], [0.253, 11.818, 1.908], [3.231, 3.018, 7.249], [10.267, 2.68, 12.81], [7.983, 7.244, 8.98], [4.855, 0.837, 0.536], [2.572, 11.011, 7.822]], "S": [[6.862, 6.87, 7.072], [12.409, 12.487, 4.084], [4.806, 4.376, 6.558], [6.173, 12.004, 0.834], [4.259, 4.275, 12.921], [9.564, 0.252, 5.938], [9.464, 0.676, 9.627], [6.203, 3.933, 3.607], [1.938, 4.647, 8.239], [8.667, 5.362, 11.982], [12.495, 6.004, 6.261], [9.112, 10.915, 11.555], [2.232, 12.781, 6.534], [1.17, 9.375, 7.274], [4.773, 9.037, 9.323], [0.403, 5.28, 2.85], [6.816, 4.541, 1.743], [7.17, 2.508, 11.209], [5.2, 5.734, 10.202], [6.499, 1.782, 8.208], [0.381, 6.749, 11.754], [11.539, 10.632, 0.977], [5.145, 11.77, 4.761], [4.795, 10.477, 7.933], [9.399, 0.324, 2.239], [0.467, 3.514, 9.058], [10.504, 4.633, 11.628], [12.712, 9.753, 12.643], [11.508, 8.4, 3.675], [8.68, 9.34, 8.415], [9.695, 2.553, 8.835], [1.407, 10.235, 2.864], [1.98, 2.714, 5.324], [12.14, 1.427, 3.859], [2.622, 3.653, 0.904], [3.148, 0.206, 1.915], [10.422, 3.627, 1.833], [4.133, 0.278, 11.53], [12.419, 2.022, 0.096], [2.362, 7.134, 11.221], [6.793, 8.66, 12.328], [11.565, 10.866, 9.187], [0.047, 7.776, 0.395], [8.465, 9.549, 12.976], [3.306, 10.004, 12.964]], "Sb": [[8.912, 1.88, 4.104], [0.51, 7.195, 4.39], [12.776, 2.381, 6.165], [4.545, 6.653, 7.887], [3.849, 10.907, 2.225], [9.031, 5.681, 1.836], [5.212, 10.901, 11.835]], "Se": [[12.924, 0.851, 11.331], [4.125, 8.362, 5.299], [10.025, 6.041, 8.425], [8.94, 11.401, 3.077], [1.636, 2.034, 10.445], [0.14, 0.057, 7.288], [1.885, 11.191, 10.057], [6.315, 1.711, 3.807], [6.519, 8.877, 2.849], [3.387, 7.102, 1.878], [9.322, 5.521, 4.473]]}}, "run_times": ["a learned potential's quench at 0.5 K/ps in LAMMPS, 4 melts to a run, 4 runs (400 atoms): 4,564 to 4,635 s each on 4 vCPUs (Intel Xeon).", "a learned potential's quench of 6 small cells in LAMMPS (80 atoms): 272 s on 4 vCPUs (AMD EPYC).", "r²SCAN-D3 relaxation, 6 runs (79 to 81 atoms): 112 to 222 s each on 16 vCPUs (AMD EPYC, Intel Xeon).", "r²SCAN-D3 single point, 6 runs (79 to 81 atoms): 8 to 11 s each on 16 vCPUs (AMD EPYC, Intel Xeon).", "HSE06 single point, 6 runs (79 to 81 atoms): 18 to 44 s each on 16 vCPUs (AMD EPYC, Intel Xeon)."]}